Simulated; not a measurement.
{"formula": "FeTiO3", "space_group": "R-3", "property": "relaxed structure and ground state", "method": {"name": "LAK", "program": "VASP 6.6.1", "in_general": "The crystal is relaxed with density functional theory in VASP, a plane-wave PAW code, using LAK, a meta-GGA functional, with spin. DFT starts from a learned potential's guess (PET-MAD or PET-OMat) where that lies near the starting structure, and from the starting structure too where the guess goes far. A few collinear magnetic orders are tried wherever a moment survives, and the relaxation keeps the starting symmetry unless such an order lowers it. All this is at 0 K, for perfectly ordered crystals, without zero-point energy, spin–orbit coupling, a Hubbard U or long-range dispersion forces. VASP gives the energies, forces and stresses, and our own optimiser moves the atoms and the cell, with the stress corrected for the finite cutoff."}, "structure": {"cell": {"a": 5.134, "c": 13.846}, "sites": [["Fe", "6c", 0, 0, 0.1482], ["Ti", "6c", 0, 0, 0.3505], ["O", "18f", 0.0136, 0.3637, 0.9199]], "relaxed_in": "LAK", "starting_structure": "a measured one from the Crystallography Open Database", "before_relaxation": {"space_group": "R-3", "cell": {"a": 5.088, "c": 14.091}, "sites": [["Fe", "6c", 0, 0, 0.1446], ["Ti", "6c", 0, 0, 0.3536], ["O", "18f", 0.0162, 0.373, 0.9217]]}}, "values": {"volume_Å3_per_atom": 10.54, "density_g_per_cm3": 4.78, "formation_energy_eV_per_atom": -2.605, "band_gap_eV": 0.12, "least_direct_gap_eV": 0.24, "magnetic_order": "ferromagnetic", "net_spin_moment_μB_per_formula_unit": 4.0, "largest_atomic_spin_moment_μB": 3.59}, "measured": ["Measured at an unlisted temperature: a = 5.088 Å and c = 14.091 Å (Yamanaka et al., Physics and Chemistry of Minerals, 2007; COD 9010912). The relaxed volume is 0.1% larger. In the measured cell, the relaxed fractional coordinates put every atom within 0.06 Å of its measured place."], "notes_on_the_results": {"notes": ["Relaxed FeTiO₃: space group R-3, 10 atoms in the primitive cell, 10.54 Å³ per atom, 4.78 g/cm³", "Neighbours: Fe has 6 O (3 at 2.06 and 3 at 2.16 Å) [FeO₆ octahedron, angles 80 to 101°]. Ti has 6 O (3 at 1.92 and 3 at 2.09 Å) [TiO₆ octahedron, angles 83 to 101°]. O has 2 Ti at 1.92 and 2.09 Å and 2 Fe at 2.06 and 2.16 Å. The shortest Fe–Ti distance is 2.80 Å, Ti–Ti 3.00 Å and Fe–Fe 3.01 Å.", "Formation energy: −2.605 eV per atom, from ferromagnetic bcc Fe (space group Im-3m), ω-Ti (space group P6/mmm, ferrimagnetic in LAK, unlike the real metal; LAK puts this form 16 meV per atom lower than hcp Ti) and O₂ molecules.", "Magnetism: ferromagnetic, with a net moment of 4.00 μB per formula unit (μ₀M = 0.885 T). The moments within atomic spheres, whose radii are about 0.4 of each atom's shortest bond and so grow with it, are Fe 3.59, Ti −0.08, O 0.10 μB.", "This is the lowest state found from ten collinear starts. On the structure relaxed from parallel spins, rougher runs with fewer k-points give the states these energies in meV per Fe, by the share of Fe–Fe pairs that are opposed: parallel, 0; none at 3.01 Å and half at 4.10 Å, +17.2; none at 3.01 Å and all at 4.10 Å, +29; 1/3 at 3.01 Å and all at 4.10 Å, +50; all at 3.01 Å and all at 4.10 Å, +111. With each relaxed and with the full k-points, the best other state of short period lies 26 meV per Fe higher. An order that turns over less often, as with two layers up and two down, or unevenly, as with one spin in four, lies closer to parallel spins, at +13.2 meV per Fe with the full k-points, but isn't counted as the best other state. The list leaves out further states, from +52 up.", "Band gap (LAK): 0.12 eV, indirect, from the zone-boundary point k = (0, 0, 1.5) to Γ. Both edges belong to the minority spin. The least direct gap within one spin is 0.24 eV, at Γ. Here k is in the reciprocal axes of the conventional cell."]}, "run_times": {"this_calculation": ["VASP, LAK single point, 9 runs (light settings): from 2.1 min (10 atoms, 98 k-points) to 13 min (20 atoms, 49 k-points, spin-polarised) on 4 vCPUs (Intel Xeon), summing to 53 min.", "VASP, LAK single point, 9 runs (spin-polarised): from 5.1 min (10 atoms, 6×6×6 k-mesh) to 58 min (40 atoms, 64 k-points) on 16 vCPUs, summing to 2.4 h.", "The learned potential PET-OMat, finite-difference Hessian to precondition DFT's relaxation, 3 runs: from 8 s (10 atoms) to 11 s (40 atoms) on 4 vCPUs (AMD EPYC), summing to 29 s.", "VASP, LAK relaxation, 3 runs (spin-polarised): from 17 min (20 atoms, 49 k-points, 3 steps) to 37 min (40 atoms, 25 k-points, 4 steps) on 16 vCPUs, summing to 87 min.", "VASP, LAK single point with band energies (10 atoms, 256 k-points, bands at 261 k-points, spin-polarised): 20 min on 16 vCPUs (AMD EPYC).", "Together these used 71 vCPU-hours."]}}